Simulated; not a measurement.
{"formula": "PdIn8Sn2", "space_group": "C2/m", "property": "relaxed structure and formation energy", "method": {"name": "r²SCAN", "program": "dft", "known_error": "On alloys and other crystals with few anions or none in our tests, it missed measured formation enthalpies by 0.05 eV per atom and volumes by 1.5% on average. Its competing phases and elements may have used any of our builds. Put on one zero, their energies agreed within 0.13 meV per atom in nine of ten, but about one magnetic run in fifty ended in another state."}, "notes": ["The hull is built from a list of measured and predicted phases of these elements, in the same method. Most of those were relaxed by a learned potential and then loosely by DFT, which in a few left the potential's cell as it was.", "In our tests the cohesive energies of 22 transition metals missed by 0.4 eV per atom on average, and a compound carries its elements' errors in proportion.", "The states at the Fermi level are averaged over about 0.1 eV.", "A label such as In1 counts that element's sites, in the structure's order.", "The formation energy is relative to fcc Pd (ferromagnetic in r²SCAN, unlike the real metal; the moments lower that metal by about 10 meV per Pd atom), tetragonal In and grey Sn.", "Our list of phases has no other structure of this formula, so none was compared.", "r²SCAN puts grey tin, the reference for Sn, about 0.1 eV per atom too far below white tin, the metal (against the real difference in Mehl et al., arXiv:2010.07168). So a metal's formation energy can be about 0.1 eV too high for each Sn atom, as our fit to measured intermetallics also finds, with a wide scatter. That changes its energy above the hull only where elemental Sn is a competing phase."], "caution": "Some of these results are doubtful; see the notes after them.", "structure": {"cell": {"a": 20.234, "b": 4.353, "c": 6.559, "beta": 98.79}, "sites": [["Pd", "2a", 0, 0, 0], ["In", "4i", 0.1361, 0, 0.9586], ["In", "4i", 0.0856, 0, 0.3808], ["In", "4i", 0.2795, 0, 0.7794], ["In", "4i", 0.5246, 0, 0.7534], ["Sn", "4i", 0.3322, 0, 0.3609]], "relaxed_in": "r²SCAN", "before_relaxation": {"source": "a calculated one from the Alexandria database", "space_group": "C2/m", "cell": {"a": 17.883, "b": 5.062, "c": 6.521, "beta": 101.08}, "sites": [["Pd", "2a", 0, 0, 0], ["In", "4i", 0.1158, 0, 0.7812], ["In", "4i", 0.1312, 0, 0.3024], ["In", "4i", 0.2965, 0, 0.9082], ["In", "4i", 0.4943, 0, 0.7454], ["Sn", "4i", 0.314, 0, 0.4104]]}}, "values": {"formation_energy_eV_per_atom": -0.084, "energy_above_hull_meV_per_atom": 64, "cohesive_energy_eV_per_atom": 2.79, "band_gap_eV": 0.0, "states_at_fermi_level_per_eV_per_atom": 0.39, "unenhanced_sommerfeld_coefficient_mJ_per_K2_per_mol_of_atoms": 0.92, "density_g_per_cm3": 7.34, "volume_Å3_per_atom": 25.95, "magnetic_order": "none", "formation_energy_with_spin_orbit_eV_per_atom": -0.084, "band_gap_with_spin_orbit_eV": 0.0, "states_at_fermi_level_with_spin_orbit_per_eV_per_atom": 0.39, "dimensions_of_bonding": 3, "is_polar": false, "nearest_neighbours_Å": {"Pd–In": 2.8, "In–Sn": 3.08}, "neighbours": {"Pd": "8 In (4 at 2.80 and 4 at 2.81 Å) [cube]", "In1": "1 Pd at 2.81 Å, 6 In at 3.09 to 3.29 Å and 2 Sn at 3.15 Å", "In2": "1 Pd at 2.81 Å, 2 Sn at 3.08 Å and 5 In (1 at 3.09, 2 at 3.14 and 2 at 3.63 Å)", "In3": "3 Sn (1 at 3.09 and 2 at 3.17 Å) and 3 In (2 at 3.12 and 1 at 3.29 Å)", "In4": "2 Pd at 2.80 Å (102° apart), 1 Sn at 3.10 Å and 8 In at 3.14 to 3.63 Å", "Sn": "8 In at 3.08 to 3.17 Å"}, "lowest_mixture_of_other_formulas": [{"formula": "In", "space_group": "Cmce", "share_of_atoms": 0.515, "formation_energy_eV_per_atom": -0.019, "lies_below_the_elements_reference": true, "structure_is_by_analogy": true}, {"formula": "Pd3In7", "space_group": "Im-3m", "share_of_atoms": 0.303, "formation_energy_eV_per_atom": -0.458, "structure_is_from": "the Materials Project"}, {"formula": "Sn", "share_of_atoms": 0.182}], "energy_above_that_mixture_meV_per_atom": 64}, "notes_on_the_results": {"notes": ["DFT reaches this structure both by itself and after a learned potential has taken the relaxation's first steps. No distortion of lower symmetry was looked for, except any that an order of spins or orbitals brings, so the crystal may be unstable against one.", "The values with spin–orbit coupling rest on a further run, with no atom moved. All the others leave it out. The coupling's change in the states at the Fermi level is only rough, above all near a band's edge, since its tetrahedra aren't corrected for the bands' curvature.", "The crystal's relaxation moved far from the starting structure.", "No moments survive from a start with parallel spins."]}, "run_times": {"relaxation_and_ground_state": ["The learned potential PET-MAD, first guess at the structure, which DFT may not use (11 atoms): 12 s on 4 vCPUs (AMD EPYC).", "r²SCAN single point, 3 runs (11 atoms): from 14 s (36 k-points, spin-polarised) to 20 s (128 k-points, light settings) on 4 vCPUs (AMD EPYC), summing to 50 s.", "r²SCAN single point, 2 runs (11 atoms): 11 s (128 k-points, spin-polarised, light settings) and 14 s (336 k-points) on 16 vCPUs (AMD EPYC).", "r²SCAN relaxation, 5 runs (11 atoms): from 6 s (60 k-points, 2 steps) to 23 s (64 k-points, 15 steps) on 16 vCPUs (AMD EPYC), summing to 85 s.", "r²SCAN single point with band energies (11 atoms, 162 k-points, bands at 236 k-points): 16 s on 16 vCPUs (AMD EPYC).", "r²SCAN single point with density of states (11 atoms, 100 k-points, 800-point k-mesh for the density of states): 16 s on 16 vCPUs (AMD EPYC).", "r²SCAN+SOC single point with density of states (11 atoms, 100 k-points, 800-point k-mesh for the density of states): 58 s on 16 vCPUs (AMD EPYC).", "Together these used 57 vCPU-minutes."]}}